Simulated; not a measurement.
{"formula": "BaInSn", "space_group": "P-6m2", "property": "plasma frequency and Fermi velocity", "method": {"name": "r²SCAN", "program": "The DFT code and BoltzTraP2 26.3.1", "known_error": "In our tests on 28 metals, its plasma frequencies missed the measured ones by 13% in the median and were mostly too high, most of all in the magnets Fe and FeSn, at 1.7 and 2.6 times the measured."}, "notes": ["BoltzTraP2 interpolated the bands from 400 irreducible k-points. The sums over the Fermi surface are at 300 K, without spin–orbit coupling. The plasma frequency is Drude's, unscreened. All electrons are taken to have one mean free path λ, which isn't calculated. Correlations that make electrons heavier are left out."], "caution": "The crystal's structure or ground state is in some doubt; see the notes after the results.", "values": {"plasma_frequency_eV": 3.8, "rms_fermi_velocity_1e5_m_per_s": 6.33, "resistivity_times_mean_free_path_1e-16_ohm_m2": 22.5, "lowest_plasma_frequency_eV": 2.48, "highest_plasma_frequency_eV": 4.31, "resistivity_times_mean_free_path_along_best_axis_1e-16_ohm_m2": 18.2, "resistivity_times_mean_free_path_along_worst_axis_1e-16_ohm_m2": 42.8}, "structure": {"cell": {"a": 4.891, "c": 5.133}, "sites": [["Ba", "1a", 0, 0, 0], ["In", "1d", "1/3", "2/3", 0.5], ["Sn", "1f", "2/3", "1/3", 0.5]], "relaxed_in": "r²SCAN", "starting_structure": "a guess, made by putting other elements into a known structure and scaling its cell"}, "ground_state": {"method": "r²SCAN", "program": "dft", "energy_above_hull_meV_per_atom": 57, "magnetic_order": "none"}, "notes_on_the_results": {"notes": ["The plasma frequency is 4.31 eV in the ab plane and 2.48 along c, with a root mean square of 3.80. On their own k-mesh, these sums have 0.49 states per eV and atom at the Fermi level.", "The resistivity times λ is 18.2 × 10⁻¹⁶ Ω m² in the ab plane and 42.8 along c, with a harmonic mean of 22.5.", "The remaining notes are on the crystal's structure and ground state.", "The crystal lies 57 meV per atom above another structure of this formula, one from OQMD in space group P6_3/mmc."]}, "run_times": {"this_property": ["r²SCAN single point with band energies, 5 runs (3 atoms, 8×8×8 k-mesh): from 14 s (bands at 70 k-points) to 46 s (bands at 320 k-points) on 4 vCPUs (Intel Xeon), summing to 2.7 min.", "BoltzTraP2, band interpolation and Boltzmann transport, 3 runs (3 atoms, 2 bands): from 5 s (70 irreducible k-points) to 6 s (400 irreducible k-points) on 4 vCPUs (Intel Xeon), summing to 16 s.", "Together these used 12 vCPU-minutes."]}}